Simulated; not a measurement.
{"formula": "TiAu4Zn5", "space_group": "P4/mmm", "property": "Bader charges", "method": {"name": "r²SCAN, with Bader's analysis of the density", "program": "our DFT code", "known_error": "In our tests on over 100 crystals, our DFT code's and VASP's mean charges of an element differed by 0.01 e in the median, and by about 0.3 e at most, in perchlorates, where our DFT code's match a calculation with all the electrons."}, "notes": ["Sites are numbered by element in the order of the structure's list, and are given only where an element's atoms differ by 0.05 e or more.", "A Bader charge is not an oxidation state: in a salt it's usually smaller, and in an alloy it also counts how the atoms share the space.", "Our own script averages the atoms' charges, and gives any maximum of the density on a bond between two like atoms of a non-metal or metalloid to those atoms.", "Electrons between the atoms, as in an electride, count as an atom's unless the density has a maximum there.", "The values leave out spin–orbit coupling.", "The remaining notes are on the crystal's structure and ground state.", "r²SCAN can give a metal moments that are too large, or that the real one lacks, and can choose the wrong order."], "structure": {"cell": {"a": 3.017, "c": 17.161}, "sites": [["Ti", "1a", 0, 0, 0], ["Au", "2g", 0, 0, 0.2009], ["Au", "2g", 0, 0, 0.4005], ["Zn", "1d", 0.5, 0.5, 0.5], ["Zn", "2h", 0.5, 0.5, 0.1037], ["Zn", "2h", 0.5, 0.5, 0.3002]], "relaxed_in": "r²SCAN", "starting_structure": "a calculated one from the Alexandria database"}, "values": {"mean_charges_e": {"Ti": 1.08, "Au": -0.62, "Zn": 0.28}, "charges_of_unlike_sites_e": {"Zn1": 0.61, "Zn2": -0.21, "Zn3": 0.61}, "mean_basin_volumes_Å3": {"Ti": 12.6, "Au": 19.8, "Zn": 12.9}}, "ground_state": {"method": "r²SCAN", "program": "our DFT code", "energy_above_hull_meV_per_atom": 52, "magnetic_order": "ferromagnetic"}, "run_times": {"this_property": ["Our DFT code, r²SCAN single point with Bader charges (10 atoms, 512 k-points, spin-polarised): 58 s on 16 vCPUs (Intel Xeon).", "Our DFT code, r²SCAN single point with Bader charges (10 atoms, 512 k-points, spin-polarised): 2.3 min on 4 vCPUs (Intel Xeon).", "Together these used 25 vCPU-minutes."]}}